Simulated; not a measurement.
{"formula": "C9H11N3S2", "space_group": "P-1", "property": "orbital make-up of the electronic states", "method": {"name": "r²SCAN+rVV10, with Löwdin's projections of the states", "program": "our DFT code", "known_error": "In our tests on 61 crystals, our DFT code and VASP agreed within 0.05 eV on a centre and 1 point on a share nine times in ten, but another choice of orbitals often changes a share by 10 to 60% of itself, and typically moves a centre by 0.1 eV, or by 0.3 for an early metal's d and 0.7 for a metal's p."}, "notes": ["Our DFT code projects the states on free atoms' orbitals, made orthogonal by Löwdin's method, and our own script averages over energy, so counts and shares are approximate.", "A shell's centre is the mean energy of the middle 80% of its filled states, over all its element's atoms, and its marks are the means around their 10% and 90% points. Its count includes its share of the bonds, so a formally empty shell has one too.", "Energies are from the valence-band top, and states are counted down to −12 eV. A shell may have gaps between its marks, so its centre is a mean and needn't be a level. Weight in a distant band can pull a mark far out, and the centre too.", "The shares of the highest filled and the lowest empty state are means over any states that are degenerate with them. Those within 0.3 eV can differ, since a flatter band nearby can outweigh that state.", "The rest of the states lies in shells that aren't named, such as most elements' outer s, or in no orbital, as between the atoms.", "The remaining notes are on the crystal's structure and ground state.", "In a crystal of molecules, the gap in r²SCAN+rVV10 was typically 35 to 45% narrower than by G₀W₀ in our tests."], "caution": "Some of these results are doubtful; see the notes after them.", "structure": {"cell": {"a": 6.291, "b": 7.264, "c": 12.064, "alpha": 72.61, "beta": 73.39, "gamma": 79.44}, "sites": [["C", "2i", 0.0365, 0.1901, 0.2139], ["C", "2i", 0.0252, 0.7496, 0.0097], ["C", "2i", 0.0627, 0.7042, 0.131], ["C", "2i", 0.1885, 0.185, 0.0094], ["C", "2i", 0.1704, 0.7492, 0.8125], ["C", "2i", 0.2198, 0.1563, 0.1224], ["C", "2i", 0.2871, 0.6209, 0.1517], ["C", "2i", 0.2734, 0.8338, 0.4882], ["C", "2i", 0.2828, 0.2796, 0.5868], ["H", "2i", 0.0387, 0.6074, 0.3573], ["H", "2i", 0.0545, 0.1734, 0.3032], ["H", "2i", 0.1214, 0.8896, 0.4573], ["H", "2i", 0.2848, 0.4683, 0.202], ["H", "2i", 0.2608, 0.6845, 0.542], ["H", "2i", 0.3254, 0.162, 0.9351], ["H", "2i", 0.3174, 0.7219, 0.7433], ["H", "2i", 0.3852, 0.113, 0.1384], ["H", "2i", 0.3384, 0.6967, 0.2041], ["H", "2i", 0.3005, 0.9244, 0.5392], ["H", "2i", 0.4098, 0.6269, 0.0668], ["N", "2i", 0.0966, 0.311, 0.6717], ["N", "2i", 0.1116, 0.2633, 0.7867], ["N", "2i", 0.2022, 0.7188, 0.9216], ["S", "2i", 0.2907, 0.3488, 0.4412], ["S", "2i", 0.4913, 0.8413, 0.3539]], "relaxed_in": "r²SCAN+rVV10", "starting_structure": "a measured one from the Crystallography Open Database"}, "values": {"filled_shells": {"C 2p": {"electrons_per_atom": 2.8, "centre_eV": -5.08, "lower_mark_eV": -9.1, "upper_mark_eV": -1.6}, "H 1s": {"electrons_per_atom": 0.6, "centre_eV": -5.65, "lower_mark_eV": -9.7, "upper_mark_eV": -3.0}, "N 2p": {"electrons_per_atom": 3.4, "centre_eV": -4.66, "lower_mark_eV": -10.1, "upper_mark_eV": -0.6}, "S 3p": {"electrons_per_atom": 4.0, "centre_eV": -2.12, "lower_mark_eV": -6.0, "upper_mark_eV": -0.1}}, "shares_within_0.3_eV_of_the_valence_band_top_percent": {"S 3p": 58, "C 2p": 19, "N 2p": 19, "H 1s": 1, "the rest": 2}, "shares_within_0.3_eV_of_the_conduction_band_bottom_percent": {"C 2p": 56, "S 3p": 18, "N 2p": 17, "H 1s": 4, "the rest": 5}, "shares_of_the_highest_filled_state_percent": {"S 3p": 65, "N 2p": 17, "C 2p": 16, "H 1s": 1, "the rest": 2}, "shares_of_the_lowest_empty_state_percent": {"C 2p": 54, "S 3p": 19, "N 2p": 15, "H 1s": 5, "the rest": 6}}, "ground_state": {"method": "r²SCAN+rVV10", "program": "our DFT code", "energy_above_hull_meV_per_atom": 233, "magnetic_order": "none"}, "notes_on_the_results": {"notes": ["What a shell has below the lowest energy that is counted, as in the 2s bands of N, O and F, is left out, so its count can be short. That limit may run through a band here, so the marks and centres of N 2p may depend on it.", "The remaining notes are on the crystal's structure and ground state.", "The crystal's relaxation moved far from the starting structure.", "Its volume ends 8% smaller and its cell's b ends 11% shorter than in the measured structure from which it began. The calculation leaves out thermal and zero-point expansion."]}, "run_times": {"this_property": ["Our DFT code, r²SCAN+rVV10 single point with density of states (50 atoms, 60 k-points, 400-point k-mesh for the density of states): 2.2 min on 16 vCPUs (AMD EPYC)."]}}